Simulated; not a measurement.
{"formula": "Sr3Cu11", "space_group": "Immm", "property": "Bader charges", "method": {"name": "r²SCAN, with Bader's analysis of the density", "program": "our DFT code", "known_error": "In our tests on over 100 crystals, our DFT code's and VASP's mean charges of an element differed by 0.01 e in the median, and by about 0.3 e at most, in perchlorates, where our DFT code's match a calculation with all the electrons."}, "notes": ["Sites are numbered by element in the order of the structure's list, and are given only where an element's atoms differ by 0.05 e or more.", "A Bader charge is not an oxidation state: in a salt it's usually smaller, and in an alloy it also counts how the atoms share the space.", "Our own script averages the atoms' charges, and gives any maximum of the density on a bond between two like atoms of a non-metal or metalloid to those atoms.", "Electrons between the atoms, as in an electride, count as an atom's unless the density has a maximum there."], "structure": {"cell": {"a": 4.127, "b": 9.976, "c": 12.256}, "sites": [["Sr", "2a", 0, 0, 0], ["Sr", "4i", 0, 0, 0.307], ["Cu", "2d", 0.5, 0, 0.5], ["Cu", "4h", 0, 0.2218, 0.5], ["Cu", "8l", 0, 0.283, 0.1038], ["Cu", "8l", 0, 0.2939, 0.3044]], "relaxed_in": "r²SCAN", "starting_structure": "a calculated one from the Alexandria database"}, "values": {"mean_charges_e": {"Sr": 1.34, "Cu": -0.37}, "charges_of_unlike_sites_e": {"Cu1": -0.32, "Cu2": -0.28, "Cu3": -0.35, "Cu4": -0.44}, "mean_basin_volumes_Å3": {"Sr": 19.7, "Cu": 17.6}}, "ground_state": {"method": "r²SCAN", "program": "our DFT code", "energy_above_hull_meV_per_atom": 40, "magnetic_order": "none"}, "run_times": {"this_property": ["Our DFT code, r²SCAN single point with Bader charges (14 atoms, 375 k-points): 22 s on 16 vCPUs (AMD EPYC)."]}}